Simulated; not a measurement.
{"material": "amorphous Al₂O₃", "defect": "Ni in place of Al", "method": "These results are calculated by density functional theory, in the hybrid HSE06 unless a key names another functional. The film is modelled by 6 periodic cells, with no surface, which were chosen from 8 for a low energy and a wide gap. First the learned potential PET-MAD-S 1.6 quenched them from the melt at about 60 K/ps, with springs to keep hot anions from pairing. r²SCAN then aged each by keeping whichever of over 100 local disturbances lowered it, and r²SCAN+rVV10 relaxed it to zero stress. Plain r²SCAN then relaxed its atoms once more. Each site is a random Al atom of a cell. The film only relaxes about the defect, and isn't melted or annealed with it, so an impurity that was there during growth may be bonded otherwise. Our plane-wave PAW DFT code relaxed each charge at fixed volume and spin, first in r²SCAN (500 eV) from distorted starts and from the neighbouring charges' structures, and then in HSE06 (450 eV) from the best of those, at the k-point (¼, ¼, ¼), with Γ too for the band edges. Spin–orbit coupling and zero-point motion are left out. Charged cells have Kumagai and Oba's correction, and vertical levels that of Gake et al., both in our own code, with the film's dielectric constants from perturbation theory in r²SCAN, at Γ in one to three of its cells.", "known_error": "In our tests, mostly on vacancies, H and main-group guests in oxides and nitrides, a site's thermodynamic level in HSE06 moved by 0.05 eV in VASP at the same structures (root mean square), by 0.2 in a cell four times as large, and by 0.2 with 60% more starts, which moved a mean of six sites by 0.1. Most hardly moved, and a few by 1 eV or more. Those starts moved HSE06's vertical levels by 0.4 eV, and formation energies in both HSE06 and r²SCAN by 0.2, apart from two sites in Si₃N₄. Where we compared them, HSE06's gaps of such cells lay from about 1.5 eV under measured ones (SiO₂ and AlN) to about 1 over (Nb₂O₅), so whether a level near an edge is in a real film's gap isn't settled.", "check_against_measurements": "In HSE06, eleven vertical levels in amorphous oxides were 0.9 eV from measured absorption, photoemission and detrapping energies (root mean square), which misses our bar of 0.6, though an absorption also has the attraction that these leave out. The error in a change was 1.2 eV, against 2.1 for predicting none. HSE06's thermodynamic levels in two silicate glasses failed against redox potentials in melts: under 80% of pairs were in order, and changes were worse than predicting none. A melt compensates each charge and these cells don't, and the errors follow the defect's charge, by about 1 eV for each unit.", "definitions": "A level is the Fermi level at which two relaxed charges are equal in energy, whatever barrier lies between them. A vertical level keeps the atoms of its first charge, and has no attraction between electron and hole. Each method's edges are its own highest filled and lowest empty levels of the same cell with nothing added. They can be tail states, and they and the film's own traps can lie on the miscoordinated atoms that a fast quench leaves. U is the level at which a charge gains an electron less that at which it loses one. It is given only at sites where every carrier is on or beside the defect, and the spin on the Ni changes in both steps with no bond between anions made or broken, so its mean needn't be the difference of the mean levels. A carrier counts as spread if under about half of it lies in a sphere of 15 atoms' volume. So small a cell can't hold a shallow, hydrogen-like state. A state with no unpaired electron is spin-restricted. Each method has its own state of each charge, which is the lowest that it found, except that one with a spread carrier has to be 0.7 eV lower to count, and one with a carrier trapped elsewhere 0.5 eV. Charges that weren't tried can be lower, as the film itself can trap further carriers. A bond is any contact within 0.45 Å of the covalent radii's sum that no third atom bridges at over 80°. Formation energies have the Fermi level at the method's own valence edge, and exchange atoms with fcc Ni and fcc Al. They leave out what the glass itself gained, where undoing the defect shows a gain. If the Ni held all the change, its formal valence would be the charge plus 3. An atom's spin or share is that in its Voronoi cell.", "charges_tried": ["+1", "0", "−1", "−2"], "site": "5 of 6", "place_angstrom": [0.52, 2.79, 3.82], "bonds_of_the_Al_that_was_there_in_r2scan": "O at 1.80, O at 1.87, O at 1.88, O at 1.88, O at 2.06, O at 2.07 Å", "the_host_cells_atoms_by_number_of_bonds_in_r2scan": {"Al": {"4": 24, "5": 18, "6": 2}, "O": {"2": 4, "3": 58, "4": 4}}, "structure_before_relaxing_made_from_the_r2scan_host": {"lattice_angstrom": [[10.76, 0.053, -0.124], [0.053, 10.451, 0.085], [-0.123, 0.085, 10.452]], "positions_angstrom": {"Al1": [5.57, 2.21, 2.63], "Al2": [6.56, 7.58, 10.44], "Al3": [8.26, 2.24, 7.97], "Al4": [1.29, 0.27, 4.81], "Al5": [3.82, 8.8, 1.04], "Al6": [1.55, 2.89, 6.32], "Al7": [9.18, 9.46, 0.87], "Al8": [4.74, 8.93, 8.48], "Al9": [1.46, 7.59, 5.53], "Al10": [5.71, 5.03, 8.74], "Al11": [4.79, 2.95, 6.31], "Al12": [7.01, 4.79, 1.19], "Al13": [9.42, 7.19, 7.05], "Al14": [5.37, 8.27, 4.06], "Al15": [2.75, 3.85, 2.06], "Al16": [10.48, 10.25, 8.64], "Al17": [10.44, 5.08, 5.86], "Al18": [2.83, 6.94, 2.74], "Al19": [4.54, 10.47, 5.92], "Al20": [7.46, 10.22, 8.78], "Al21": [10.41, 4.63, 1.31], "Al22": [8.62, 9.51, 6.16], "Al23": [3.4, 6.16, 10.21], "Al24": [3.14, 4.82, 4.74], "Al25": [3.12, 3.59, 9.37], "Al26": [5.78, 2.25, 10.0], "Al27": [2.93, 1.21, 8.31], "Al28": [8.92, 5.18, 9.27], "Al29": [6.13, 7.31, 6.44], "Al30": [8.54, 0.95, 3.16], "Al31": [6.01, 5.14, 3.85], "Al32": [3.06, 6.56, 7.48], "Al33": [6.32, 10.14, 1.97], "Al34": [1.05, 0.19, 1.58], "Al35": [1.97, 8.87, 8.66], "Al36": [7.49, 4.44, 6.65], "Al37": [0.41, 7.01, 9.93], "Al38": [7.26, 1.35, 5.45], "Al39": [3.32, 0.72, 3.01], "Al40": [8.61, 3.69, 3.66], "Al41": [7.81, 7.52, 2.64], "Al42": [0.09, 2.44, 9.64], "Al43": [0.0, 8.19, 3.4], "O44": [5.49, 1.46, 5.67], "O45": [1.37, 1.04, 3.14], "O46": [6.76, 8.82, 3.2], "O47": [6.01, 1.39, 1.1], "O48": [0.59, 1.65, 5.54], "O49": [2.71, 6.13, 5.79], "O50": [1.42, 7.17, 3.69], "O51": [3.29, 5.27, 3.04], "O52": [8.05, 2.66, 6.27], "O53": [7.42, 4.56, 4.71], "O54": [8.45, 0.11, 4.7], "O55": [7.04, 1.45, 9.08], "O56": [8.14, 3.91, 8.41], "O57": [0.55, 8.76, 9.71], "O58": [2.18, 8.19, 7.05], "O59": [5.66, 6.67, 4.78], "O60": [8.12, 8.06, 0.96], "O61": [2.06, 6.72, 9.09], "O62": [5.58, 8.93, 0.88], "O63": [3.78, 5.03, 8.49], "O64": [10.69, 9.37, 1.88], "O65": [9.83, 6.63, 8.74], "O66": [9.94, 9.14, 7.24], "O67": [5.09, 0.41, 3.1], "O68": [5.96, 3.98, 10.24], "O69": [1.73, 2.61, 9.02], "O70": [7.2, 2.04, 3.66], "O71": [0.63, 9.15, 4.82], "O72": [3.06, 0.19, 4.79], "O73": [4.6, 7.49, 7.51], "O74": [3.69, 2.42, 2.53], "O75": [8.96, 9.92, 9.63], "O76": [0.31, 1.04, 0.32], "O77": [3.44, 9.02, 9.66], "O78": [9.87, 1.58, 8.32], "O79": [6.56, 5.89, 7.41], "O80": [1.49, 0.12, 8.21], "O81": [6.68, 6.2, 2.35], "O82": [2.82, 10.17, 1.64], "O83": [3.09, 4.43, 0.42], "O84": [3.17, 2.38, 6.88], "O85": [5.46, 9.03, 5.64], "O86": [3.96, 8.22, 3.06], "O87": [7.87, 7.94, 6.38], "O88": [8.11, 0.08, 1.75], "O89": [8.69, 4.37, 1.95], "O90": [10.12, 4.03, 10.1], "O91": [0.2, 6.18, 1.0], "O92": [7.58, 5.92, 10.23], "O93": [5.14, 6.53, 10.01], "O94": [4.21, 10.43, 7.67], "O95": [2.98, 7.2, 1.03], "O96": [8.94, 5.47, 6.64], "O97": [10.19, 4.22, 4.36], "O98": [4.72, 4.14, 5.0], "O99": [0.75, 4.2, 7.04], "O100": [7.59, 0.22, 7.0], "O101": [0.03, 6.78, 6.06], "O102": [9.26, 7.51, 3.5], "O103": [5.93, 3.94, 2.46], "O104": [5.82, 3.59, 7.51], "O105": [4.11, 2.1, 9.4], "O106": [0.99, 3.67, 2.22], "O107": [6.44, 8.82, 8.99], "O108": [2.01, 3.51, 4.68], "O109": [9.7, 2.19, 3.15], "Ni110": [0.52, 2.79, 3.82]}}, "gap_in_hse06_ev": 5.31, "gap_in_r2scan_ev": 4.22, "levels": [{"charges": "+1/0", "above_valence_edge_in_hse06_ev": 0.39, "below_conduction_edge_in_hse06_ev": 4.93, "above_valence_edge_in_r2scan_ev": 0.15}, {"charges": "0/−1", "above_valence_edge_in_hse06_ev": 1.4, "below_conduction_edge_in_hse06_ev": 3.91, "above_valence_edge_in_r2scan_ev": 1.07}, {"charges": "−1/−2", "above_valence_edge_in_hse06_ev": 5.18, "below_conduction_edge_in_hse06_ev": 0.14, "above_valence_edge_in_r2scan_ev": 4.17}], "vertical_levels": [{"from_charge": "+1", "to_charge": "0", "above_valence_edge_in_hse06_ev": 1.74, "below_conduction_edge_in_hse06_ev": 3.58}, {"from_charge": "0", "to_charge": "−1", "above_valence_edge_in_hse06_ev": 2.95, "below_conduction_edge_in_hse06_ev": 2.36}, {"from_charge": "−1", "to_charge": "0", "above_valence_edge_in_hse06_ev": 0.01, "below_conduction_edge_in_hse06_ev": 5.31}, {"from_charge": "−2", "to_charge": "−1", "above_valence_edge_in_hse06_ev": 2.38, "below_conduction_edge_in_hse06_ev": 2.93}], "u_by_charge_in_hse06_ev": {"0": 1.02, "−1": 3.77}, "states_in_hse06": [{"charge": "+1", "unpaired_electrons": 0, "carriers": "on or beside the defect", "lowest_of_the_charges_tried_at_fermi_levels": "below 0.39 eV", "formation_energy_in_r2scan_ev": 5.96, "correction_included_in_hse06_ev": 0.33, "bonds_of_the_added_Ni": "O at 1.78, O at 1.82, O at 1.84, O at 1.85, O at 1.93, O at 2.03 Å", "other_minima": [{"uncorrected_energy_over_this_in_hse06_ev": -0.09, "unpaired_electrons": 2, "carriers": "some trapped elsewhere in the film"}, {"uncorrected_energy_over_this_in_hse06_ev": 0.25, "unpaired_electrons": 4, "carriers": "some trapped elsewhere in the film"}], "unpaired_electrons_tried_in_either_method": [0, 2, 4], "starts": {"HSE06": 3, "r²SCAN": 20}, "largest_force_ev_per_angstrom": 0.045, "relaxed_positions_of_atoms_that_moved_over_0.15_angstrom": {"Al2": [6.54, 7.5, 10.62], "Al6": [1.45, 2.75, 6.86], "Al8": [4.81, 8.77, 8.62], "Al9": [1.58, 7.73, 5.51], "Al11": [4.73, 2.84, 6.55], "Al15": [2.71, 3.82, 2.3], "Al17": [10.66, 5.21, 5.6], "Al24": [2.87, 4.75, 4.97], "Al25": [2.94, 3.59, 9.41], "Al26": [5.64, 2.34, 9.82], "Al27": [3.11, 0.92, 8.33], "Al31": [5.78, 4.91, 4.17], "Al36": [7.72, 4.46, 6.56], "O48": [0.64, 1.8, 5.57], "O49": [2.84, 6.35, 5.72], "O51": [3.34, 5.28, 3.22], "O60": [8.24, 8.1, 0.86], "O68": [5.83, 4.02, 10.37], "O69": [1.38, 3.04, 8.68], "O74": [3.77, 2.39, 2.4], "O76": [0.47, 1.16, 0.29], "O79": [6.48, 5.62, 7.24], "O81": [6.64, 6.47, 1.88], "O83": [2.93, 4.4, 0.51], "O84": [3.12, 2.16, 6.96], "O90": [9.96, 4.01, 10.15], "O92": [7.47, 5.87, 10.08], "O94": [4.38, 10.28, 7.69], "O96": [9.22, 5.37, 6.54], "O97": [10.24, 4.24, 4.19], "O98": [4.55, 4.11, 5.31], "O99": [1.4, 4.39, 6.27], "O101": [0.13, 6.87, 6.0], "O103": [5.92, 4.04, 2.61], "O104": [5.5, 3.29, 8.03], "O105": [3.79, 2.02, 9.56], "O106": [0.84, 3.61, 2.18], "O108": [2.18, 3.36, 4.09]}}, {"charge": "0", "unpaired_electrons": 1, "carriers": "on or beside the defect", "lowest_of_the_charges_tried_at_fermi_levels": "above 0.39 eV and below 1.40 eV", "formation_energy_in_r2scan_ev": 6.1, "bonds_of_the_added_Ni": "O at 1.79, O at 1.85, O at 1.89, O at 2.00, O at 2.08, O at 2.18 Å", "atoms_with_most_spin": [{"atom": "Ni110", "spin": 0.88}], "other_minima": [{"uncorrected_energy_over_this_in_hse06_ev": 0.37, "unpaired_electrons": 3}], "unpaired_electrons_tried_in_either_method": [1, 3], "starts": {"HSE06": 2, "r²SCAN": 14}, "largest_force_ev_per_angstrom": 0.016, "relaxed_positions_of_atoms_that_moved_over_0.15_angstrom": {"O48": [0.59, 1.55, 5.66]}}, {"charge": "−1", "unpaired_electrons": 2, "carriers": "on or beside the defect", "lowest_of_the_charges_tried_at_fermi_levels": "above 1.40 eV and below 5.18 eV", "formation_energy_in_r2scan_ev": 7.17, "correction_included_in_hse06_ev": 0.14, "bonds_of_the_added_Ni": "O at 1.97, O at 2.01, O at 2.02, O at 2.03, O at 2.14, O at 2.23 Å", "atoms_with_most_spin": [{"atom": "Ni110", "spin": 1.73}], "unpaired_electrons_tried_in_either_method": [0, 2], "starts": {"HSE06": 1, "r²SCAN": 13}, "largest_force_ev_per_angstrom": 0.025, "relaxed_positions_of_atoms_that_moved_over_0.15_angstrom": {"Al11": [4.79, 2.93, 6.47], "Al17": [10.56, 5.18, 5.85], "Al36": [7.65, 4.5, 6.53], "Al40": [8.83, 3.95, 3.59], "O48": [0.61, 1.57, 5.67], "O52": [7.85, 2.68, 6.28], "O67": [4.99, 0.3, 3.0], "O70": [6.94, 1.8, 3.69], "O79": [6.47, 5.7, 7.26], "O89": [8.76, 4.52, 1.88], "O97": [10.33, 4.5, 4.28], "O98": [4.85, 4.17, 5.18], "O104": [5.61, 3.35, 7.92], "O105": [4.01, 2.03, 9.54], "O106": [1.05, 3.71, 2.07], "O108": [2.21, 3.47, 4.73], "O109": [9.49, 2.34, 3.19]}}, {"charge": "−2", "unpaired_electrons": 1, "carriers": "on or beside the defect", "lowest_of_the_charges_tried_at_fermi_levels": "above 5.18 eV", "formation_energy_in_r2scan_ev": 11.35, "correction_included_in_hse06_ev": 0.48, "bonds_of_the_added_Ni": "O at 1.89, O at 1.89, O at 2.00, O at 2.33, Al at 2.46 Å", "atoms_with_most_spin": [{"atom": "Ni110", "spin": 0.99}], "other_minima": [{"uncorrected_energy_over_this_in_hse06_ev": 0.96, "unpaired_electrons": 3, "carriers": "some away from the defect"}], "unpaired_electrons_tried_in_either_method": [1, 3], "starts": {"HSE06": 2, "r²SCAN": 16}, "largest_force_ev_per_angstrom": 0.007, "relaxed_positions_of_atoms_that_moved_over_0.15_angstrom": {"Al6": [1.42, 2.59, 6.96], "Al8": [4.82, 8.58, 8.73], "Al10": [6.27, 4.81, 8.71], "Al11": [4.66, 2.84, 6.59], "Al12": [6.84, 4.74, 1.31], "Al13": [9.66, 7.42, 7.17], "Al14": [5.51, 8.33, 3.98], "Al15": [2.56, 3.59, 1.88], "Al16": [10.57, 10.49, 8.9], "Al17": [10.65, 5.12, 5.77], "Al18": [3.05, 6.92, 2.86], "Al21": [10.33, 4.57, 1.19], "Al24": [2.83, 4.77, 4.8], "Al26": [5.63, 2.33, 9.91], "Al27": [3.19, 0.8, 8.47], "Al28": [8.92, 5.23, 8.89], "Al31": [5.54, 5.02, 4.12], "Al36": [7.74, 4.45, 6.39], "Al37": [0.39, 7.08, 10.08], "Al40": [8.53, 3.87, 3.55], "Al41": [7.86, 7.52, 2.44], "Al42": [0.13, 2.63, 9.92], "O44": [5.44, 1.43, 5.85], "O45": [1.4, 0.87, 3.13], "O46": [6.85, 8.82, 3.04], "O48": [0.66, 1.45, 5.94], "O49": [2.72, 6.29, 5.74], "O51": [3.92, 5.57, 3.47], "O53": [7.27, 4.54, 4.65], "O56": [7.82, 3.88, 8.36], "O57": [0.5, 8.83, 9.85], "O59": [5.9, 6.74, 4.68], "O60": [8.28, 8.06, 0.8], "O61": [1.99, 6.91, 9.17], "O62": [5.6, 9.08, 0.77], "O63": [3.5, 5.17, 8.46], "O66": [10.04, 9.23, 7.32], "O69": [1.44, 3.07, 8.75], "O70": [6.97, 1.88, 3.72], "O73": [4.71, 7.46, 7.36], "O75": [8.94, 10.09, 9.64], "O76": [0.35, 0.86, 0.15], "O78": [9.87, 1.8, 8.42], "O79": [6.53, 5.6, 7.06], "O80": [1.55, 0.16, 8.37], "O81": [6.64, 6.45, 1.67], "O84": [3.14, 2.09, 7.12], "O85": [5.65, 9.07, 5.56], "O86": [4.07, 8.33, 3.02], "O87": [8.04, 7.9, 6.46], "O89": [8.54, 4.52, 1.86], "O90": [9.82, 4.13, 9.96], "O92": [7.41, 6.0, 9.6], "O93": [4.93, 6.98, 9.87], "O94": [4.44, 10.2, 7.76], "O96": [9.29, 5.19, 6.95], "O97": [9.9, 4.53, 4.38], "O98": [4.42, 4.02, 5.32], "O99": [1.4, 4.15, 6.12], "O103": [5.88, 3.97, 2.62], "O104": [5.32, 3.35, 8.11], "O105": [3.83, 1.98, 9.66], "O106": [0.96, 3.21, 1.11], "O107": [6.57, 8.72, 8.96], "O108": [1.92, 4.2, 3.4], "O109": [9.41, 2.36, 3.12], "Ni110": [0.26, 3.3, 3.33]}}]}